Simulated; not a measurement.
{"formula": "CuAlSe2", "space_group": "I-42d", "property": "formation and cohesive energy", "units": {"formation energy": "eV per atom", "cohesive energy": "eV per atom"}, "notes": ["The measured volume is a single paper's, mostly at room temperature, and other papers' can differ from it by 1 or 2%.", "These energies are for 0 K, without zero-point motion, and without spin–orbit coupling unless their method names it.", "The starting structure is a measured one from the Crystallography Open Database, with 8 atoms in the primitive cell.", "A method without structure_from relaxed the crystal itself. Its time sums all of its runs on this crystal, with any search of magnetic orders. A method with structure_from starts from that ground state, whose runs its time leaves out, and so does one with relaxed_again_from, which then relaxes the crystal by its own method. Runs on elements and free atoms, which many crystals share, are mostly left out too. Machines differ, so like runs' times can differ severalfold. K-points are counted before symmetry."], "calculated": {"the local density approximation": [{"method": "LDA", "program": "our DFT code", "notes": ["Its PAW files were made for PBE, and in tests two programs' LDA formation energies typically differed by 0.01 eV per atom, and by 0.02 in oxides."], "values": {"formation energy": -0.616}, "volume_above_measured_percent": -4.1, "vCPU_hours": 0.087, "longest_run": "Our DFT code, LDA single point with band energies (8 atoms, 75 k-points, bands at 61 k-points): 36 s on 4 vCPUs (Intel Xeon)"}], "GGAs": [{"method": "AM05", "program": "VASP 6.6.1", "values": {"formation energy": -0.577}, "volume_above_measured_percent": -0.5}, {"method": "BLYP", "program": "our DFT code", "values": {"formation energy": -0.756}, "volume_above_measured_percent": 8.9, "vCPU_hours": 0.13, "longest_run": "Our DFT code, BLYP single point with band energies (8 atoms, 147 k-points, bands at 70 k-points): 42 s on 4 vCPUs (Intel Xeon)"}, {"method": "PBE", "program": "VASP 6.6.1", "values": {"formation energy": -0.627}, "volume_above_measured_percent": 3.3}, {"method": "PBE", "program": "our DFT code", "values": {"formation energy": -0.626}, "volume_above_measured_percent": 3.2, "vCPU_hours": 0.11, "longest_run": "Our DFT code, PBE single point (8 atoms, 245 k-points): 23 s on 4 vCPUs (Intel Xeon)"}, {"method": "PBEsol", "program": "our DFT code", "values": {"formation energy": -0.599}, "volume_above_measured_percent": -1.2, "vCPU_hours": 0.11, "longest_run": "Our DFT code, PBEsol relaxation (8 atoms, 5×5×5 k-mesh, 5 steps): 38 s on 4 vCPUs (Intel Xeon)"}, {"method": "PBEsol", "program": "VASP 6.6.1", "values": {"formation energy": -0.6}, "volume_above_measured_percent": -1.0}, {"method": "revPBE", "program": "our DFT code", "values": {"formation energy": -0.592}, "volume_above_measured_percent": 5.7, "vCPU_hours": 0.078, "longest_run": "Our DFT code, revPBE single point (8 atoms, 75 k-points, spin-polarised): 22 s on 4 vCPUs (Intel Xeon)"}, {"method": "RPBE", "program": "our DFT code", "values": {"formation energy": -0.585}, "volume_above_measured_percent": 6.7, "vCPU_hours": 0.1, "longest_run": "Our DFT code, RPBE single point with band energies (8 atoms, 147 k-points, bands at 70 k-points): 39 s on 4 vCPUs (Intel Xeon)"}], "GGAs with dispersion forces": [{"method": "BEEF-vdW", "program": "VASP 6.6.1", "values": {"formation energy": -0.629}, "volume_above_measured_percent": 5.5}, {"method": "optB86b-vdW", "program": "VASP 6.6.1", "values": {"formation energy": -0.623}, "volume_above_measured_percent": 1.5}, {"method": "optB88-vdW", "program": "VASP 6.6.1", "values": {"formation energy": -0.684}, "volume_above_measured_percent": 3.1}, {"method": "PBE+D3", "program": "our DFT code", "values": {"formation energy": -0.567}, "volume_above_measured_percent": -0.8, "vCPU_hours": 0.04, "longest_run": "Our DFT code, PBE+D3 relaxation (8 atoms, 75 k-points, 5 steps): 8 s on 4 vCPUs (AMD EPYC)"}, {"method": "rev-vdW-DF2", "program": "VASP 6.6.1", "values": {"formation energy": -0.635}, "volume_above_measured_percent": 1.8}, {"method": "revPBE+D3", "program": "our DFT code", "values": {"formation energy": -0.512}, "volume_above_measured_percent": -2.5, "vCPU_hours": 0.087, "longest_run": "Our DFT code, revPBE+D3 relaxation (8 atoms, 75 k-points, 5 steps): 30 s on 4 vCPUs (Intel Xeon)"}, {"method": "rVV10", "program": "VASP 6.6.1", "values": {"formation energy": -0.612}, "volume_above_measured_percent": 5.2}, {"method": "vdW-DF-cx", "program": "VASP 6.6.1", "values": {"formation energy": -0.598}, "volume_above_measured_percent": 0.2}, {"method": "vdW-DF2", "program": "VASP 6.6.1", "values": {"formation energy": -0.742}, "volume_above_measured_percent": 11.9}, {"method": "vdW-DF3-opt2", "program": "VASP 6.6.1", "values": {"formation energy": -0.63}, "volume_above_measured_percent": 1.3}], "meta-GGAs": [{"method": "LAK", "program": "VASP 6.6.1", "values": {"formation energy": -0.751}, "volume_above_measured_percent": 4.7}, {"method": "MS2", "program": "VASP 6.6.1", "values": {"formation energy": -0.643}, "volume_above_measured_percent": -0.7}, {"method": "OFR2", "program": "VASP 6.6.1", "notes": ["In our tests this functional took one or more elements, which it isn't run on, to energies that seem too low by over 0.1 eV per atom. A compound could do the same."], "values": {"formation energy": -0.668}, "volume_above_measured_percent": -1.4}, {"method": "revTPSS", "program": "VASP 6.6.1", "notes": ["In our tests this functional took one or more elements, which it isn't run on, to energies that seem too low by over 0.1 eV per atom. A compound could do the same."], "values": {"formation energy": -0.556}, "volume_above_measured_percent": 0.1}, {"method": "r²SCAN", "program": "our DFT code", "values": {"formation energy": -0.753, "cohesive energy": 3.89}, "volume_above_measured_percent": 0.4, "vCPU_hours": 0.046, "longest_run": "Our DFT code, r²SCAN relaxation (8 atoms, 75 k-points, 4 steps): 11 s on 4 vCPUs (Intel Xeon Platinum 8488C)"}, {"method": "r²SCAN", "program": "VASP 6.6.1", "values": {"formation energy": -0.757, "cohesive energy": 3.9}, "volume_above_measured_percent": 0.1}, {"method": "r²SCAN", "program": "ABINIT 10.8.3", "values": {"formation energy": -0.753}, "volume_above_measured_percent": 0.4}, {"method": "r²SCAN+D3", "program": "our DFT code", "values": {"formation energy": -0.729}, "volume_above_measured_percent": -1.3, "vCPU_hours": 0.089, "longest_run": "Our DFT code, r²SCAN+D3 relaxation (8 atoms, 75 k-points, 5 steps): 32 s on 4 vCPUs (Intel Xeon)"}, {"method": "r²SCAN+D4", "program": "our DFT code", "values": {"formation energy": -0.74}, "volume_above_measured_percent": -0.8, "vCPU_hours": 0.054, "longest_run": "Our DFT code, r²SCAN+D4 single point (8 atoms, 75 k-points, spin-polarised): 15 s on 4 vCPUs (Intel Xeon)"}, {"method": "r²SCAN+rVV10", "program": "our DFT code", "values": {"formation energy": -0.737, "cohesive energy": 4.06}, "volume_above_measured_percent": -0.8, "vCPU_hours": 0.066, "longest_run": "Our DFT code, r²SCAN+rVV10 single point (8 atoms, 75 k-points, spin-polarised): 25 s on 4 vCPUs (Intel Xeon)"}, {"method": "r²SCAN-L", "program": "VASP 6.6.1", "notes": ["In our tests this functional took one or more elements, which it isn't run on, to energies that seem too low by over 0.1 eV per atom. A compound could do the same."], "values": {"formation energy": -0.707}, "volume_above_measured_percent": 1.0}, {"method": "SCAN", "program": "VASP 6.6.1", "values": {"formation energy": -0.722}, "volume_above_measured_percent": -0.4}], "hybrid functionals": [{"method": "B3LYP", "program": "our DFT code", "values": {"formation energy": -0.917}, "volume_above_measured_percent": 6.4, "vCPU_hours": 0.24, "longest_run": "Our DFT code, B3LYP relaxation (8 atoms, 32 k-points, 5 steps): 22 s on 16 vCPUs (AMD EPYC)"}, {"method": "HSE06", "program": "our DFT code", "values": {"formation energy": -0.813}, "volume_above_measured_percent": 1.8, "vCPU_hours": 0.32, "longest_run": "Our DFT code, HSE06 single point with band energies (8 atoms, 5×5×5 k-mesh, bands at 1 k-point): 40 s on 16 vCPUs (Intel Xeon)"}, {"method": "HSE06+D3", "program": "our DFT code", "values": {"formation energy": -0.756}, "volume_above_measured_percent": -2.6, "vCPU_hours": 0.48, "longest_run": "Our DFT code, HSE06 single point with band energies (8 atoms, 75 k-points, bands at 2 k-points): 44 s on 16 vCPUs (Intel Xeon)"}, {"method": "HSEsol", "program": "our DFT code", "values": {"formation energy": -0.812}, "volume_above_measured_percent": -1.3, "vCPU_hours": 0.78, "longest_run": "Our DFT code, HSEsol single point with band energies (8 atoms, 75 k-points, bands at 2 k-points): 83 s on 16 vCPUs (Intel Xeon)"}, {"method": "PBE0", "program": "our DFT code", "values": {"formation energy": -0.825}, "volume_above_measured_percent": 1.7, "vCPU_hours": 0.34, "longest_run": "Our DFT code, PBE0 single point with band energies (8 atoms, 5×5×5 k-mesh, bands at 1 k-point): 37 s on 16 vCPUs (AMD EPYC)"}, {"method": "r²SCAN0", "program": "our DFT code", "values": {"formation energy": -0.908}, "volume_above_measured_percent": 0.3, "vCPU_hours": 0.25, "longest_run": "Our DFT code, r²SCAN single point with band energies (8 atoms, 75 k-points, bands at 11 k-points): 22 s on 4 vCPUs (Intel Xeon)"}, {"method": "r²SCANh", "program": "our DFT code", "values": {"formation energy": -0.818}, "volume_above_measured_percent": 0.2, "vCPU_hours": 0.4, "longest_run": "Our DFT code, r²SCANh single point with band energies (8 atoms, 75 k-points, bands at 1 k-point): 54 s on 16 vCPUs (Intel Xeon)"}]}}